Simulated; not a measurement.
{"formula": "YCuSc4S8", "space_group": "R3m", "property": "band gap", "method": {"name": "HSE06, without phonons or spin–orbit coupling, but for the values that name the coupling", "program": "dft", "known_error": "In our tests on 80 compounds of Cu or Ag, HSE06 missed the measured gap by 0.35 eV on average, and was usually too narrow."}, "values": {"band_gap_eV": 2.12, "gap_type": "direct", "valence_top_at": "Γ", "conduction_bottom_at": "Γ", "least_direct_gap_eV": 2.12, "band_gap_with_spin_orbit_eV": 2.09}, "structure": {"cell": {"a": 7.514, "c": 18.764}, "sites": [["Y", "3a", 0, 0, 0], ["Cu", "3a", 0, 0, 0.3724], ["Sc", "3a", 0, 0, 0.6245], ["Sc", "9b", 0.1744, 0.8256, 0.8285], ["S", "3a", 0, 0, 0.243], ["S", "3a", 0, 0, 0.7562], ["S", "9b", 0.1652, 0.8348, 0.0855], ["S", "9b", 0.1726, 0.8274, 0.5735]], "relaxed_in": "r²SCAN", "starting_structure": "a calculated one from the Alexandria database"}, "ground_state": {"method": "r²SCAN", "program": "dft", "energy_above_hull_meV_per_atom": 65, "band_gap_eV": 1.25, "magnetic_order": "none"}, "notes_on_the_results": {"notes": ["The gap with spin–orbit coupling is HSE06's, less the 0.03 eV that the coupling takes from the gap in r²SCAN on this structure."]}, "run_times": {"this_property": ["HSE06 single point (14 atoms, 4×4×4 k-mesh): 20 s on 16 vCPUs (AMD EPYC).", "r²SCAN+SOC single point with band energies (14 atoms, 3×3×3 k-mesh, with a search for the band edges over many further k-points): 37 s on 16 vCPUs (AMD EPYC).", "Together these used 15 vCPU-minutes.", "Of these, the runs added for a study of the band edges with spin–orbit coupling (methods run: r²SCAN+SOC) used 9.9 vCPU-minutes.", "A calculation may also rest on runs that weren't added for it."]}}